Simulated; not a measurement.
{"material": "amorphous Al₀.₅Si₀.₅N₁.₁₇ on monolayer WSe₂", "family": "amorphous insulators on monolayer channels", "design": {"channel": "WSe2", "host": "Al", "guest": "Si", "share": 0.5, "nitrogen": 1}, "what": "one periodic stack of amorphous Al₀.₅Si₀.₅N₁.₁₇ and monolayer WSe₂, with two interfaces", "formula": "Al37W12H8N89Se24Si37", "method": "A stack is periodic, with one perfect trigonal prismatic sheet of 12 formula units between the two faces of a film of the insulator. The film was melted and quenched alone by the learned potential PET-MAD, with every mass set to 25 u, and four hydrogens on each face, which extra anions balance (two H₂O in an oxide). Restraints kept it within 21 Å, the anions apart, and each hydrogen on an anion near its face. That potential, with D3's dispersion, laid the sheet on the film and set the stack's height. Then r²SCAN+rVV10 relaxed its atoms for up to about eight steps at Γ, and r²SCAN at one other k-point lined up the sheet and the film's middle by the potentials at their atoms. The insulator's edges are medians over 5 cells of the glass alone, which PET-MAD quenched and r²SCAN relaxed. They are from PBE0 with 1/ε∞ of exact exchange, in one snapshot of PET-MAD's zero-point and 300 K vibrations. The sheet is cut from the 2H crystal, as r²SCAN+rVV10 relaxes that. Its edges are the free sheet's in HSE06, each moved as spin–orbit coupling moves r²SCAN's. The code is our DFT code, but for the crystal, the spin–orbit shifts and the glass's ε∞, which are VASP's.", "check_against_measurements": {"summary": "This method failed its check, against 20 barriers for holes by photoemission on MoS₂ and WS₂ of one or more layers. A change of insulator was 1.31 eV off (root mean square), where 0.5 was allowed and predicting no change gives 1.28. The values were 1.0 eV off, and the worst, one each of TiO₂ and ZnO, 2.5 eV. Three changes of channel on silica were 0.95 eV off, against 0.57. Six conduction edges by internal photoemission were from 0.4 eV too low to 1.4 eV too high. These figures are from before hydrogen was tethered to the anions in the melt. The channel's gap, which the barrier for electrons subtracts, is unchecked, as are the density, the permittivity and the bonds.", "properties": {}}, "caveats": ["The barriers rest on the dipoles of the film's faces, which the potential and the assumed amount of hydrogen set, and the standard errors leave that out. The potential feels no long-range field, and nothing keeps a film unpolarised. So a stack's barriers are for the film's middle, between faces whose own can differ by 2 eV. An insulator that is grown on a sheet may meet it quite differently, and its screening of the sheet's gap isn't included.", "A stack has a gap if r²SCAN gives it over 0.3 eV at its one k-point. The others are averaged in, and the mean is unsound if they are the majority.", "By our own rule, a cell is partly crystallised if its cations' strongest Bragg peak is over half a perfect crystal's. Glassy ones have 0.15 to 0.4 of it, and some lie between.", "The hybrid's gaps of these glasses can miss those of real films by about 2 eV either way. Silica's is 9.9 eV against a measured 8.9 (Afanas'ev and Stesmans, 2000).", "The quick quench leaves defects in some films, such as molecules of water, or silicon with under four anions."], "this_stack": {"electron_barrier_ev": 0.797, "hole_barrier_ev": 1.703, "r2scan_gap_at_one_k_point_ev": 1.946}, "mean_of_all_stacks": {"electron_barrier_ev": 1.005, "hole_barrier_ev": 1.495, "percent_with_a_gap": 93.75}, "partly_crystallised": false, "strongest_bragg_peak_of_the_cations": 0.131, "closest_pair_across_without_hydrogen": {"atoms": "Se–N", "angstrom": 3.15}, "hydrogens_on_no_anion": 0, "oxygens_with_two_or_more_hydrogens": 0, "silicons_with_under_four_anions": 4, "quench_ps": 13.8, "structure_from_learned_potential": {"lattice_angstrom": [[11.424, 0.0, 0.0], [-5.712, 9.894, 0.0], [0.0, 0.0, 26.596]], "sites_fractional": [["W", 0.1534, 0.6543, 0.0545], ["Se", 0.8199, 0.3207, 0.9917], ["Se", 0.8211, 0.3228, 0.1167], ["W", 0.3208, 0.9879, 0.0541], ["Se", 0.9876, 0.6542, 0.9913], ["Se", 0.986, 0.6543, 0.117], ["W", 0.1526, 0.1544, 0.0534], ["Se", 0.8206, 0.8224, 0.9926], ["Se", 0.8206, 0.8215, 0.1173], ["W", 0.3178, 0.4869, 0.0552], ["Se", 0.9851, 0.1546, 0.9915], ["Se", 0.988, 0.1557, 0.1169], ["W", 0.486, 0.8216, 0.0555], ["Se", 0.1537, 0.488, 0.9917], ["Se", 0.1525, 0.4883, 0.1177], ["W", 0.4855, 0.3207, 0.0538], ["Se", 0.1537, 0.9873, 0.9913], ["Se", 0.1533, 0.9872, 0.1155], ["W", 0.6528, 0.6561, 0.0546], ["Se", 0.3196, 0.3223, 0.9913], ["Se", 0.3183, 0.3189, 0.1165], ["W", 0.8204, 0.9887, 0.0551], ["Se", 0.4837, 0.6538, 0.9937], ["Se", 0.4857, 0.654, 0.1179], ["W", 0.6534, 0.1554, 0.055], ["Se", 0.3211, 0.8208, 0.9918], ["Se", 0.319, 0.8216, 0.1175], ["W", 0.8207, 0.4886, 0.0538], ["Se", 0.488, 0.1543, 0.9919], ["Se", 0.4858, 0.1555, 0.117], ["W", 0.9865, 0.8203, 0.0541], ["Se", 0.6533, 0.4891, 0.9917], ["Se", 0.652, 0.4893, 0.1153], ["W", 0.9877, 0.3223, 0.0544], ["Se", 0.6532, 0.9885, 0.9931], ["Se", 0.6536, 0.989, 0.1177], ["N", 0.0794, 0.4665, 0.6088], ["Al", 0.4649, 0.7693, 0.2796], ["N", 0.4535, 0.6044, 0.7474], ["N", 0.3275, 0.3166, 0.6083], ["N", 0.3094, 0.1386, 0.5233], ["N", 0.0713, 0.9708, 0.6792], ["Si", 0.0166, 0.0449, 0.6379], ["N", 0.3906, 0.5167, 0.8711], ["Al", 0.9712, 0.3785, 0.3808], ["N", 0.3962, 0.4138, 0.2388], ["Al", 0.6511, 0.8898, 0.3841], ["Al", 0.4463, 0.362, 0.4342], ["N", 0.8083, 0.4212, 0.6288], ["N", 0.1166, 0.7687, 0.3265], ["N", 0.775, 0.1433, 0.6249], ["Si", 0.7249, 0.0259, 0.7527], ["N", 0.2633, 0.2514, 0.4133], ["Si", 0.4016, 0.745, 0.3963], ["Al", 0.4944, 0.1884, 0.5194], ["N", 0.8988, 0.8221, 0.2709], ["N", 0.4663, 0.8382, 0.5341], ["Al", 0.2182, 0.9532, 0.6739], ["N", 0.1188, 0.3619, 0.2441], ["Si", 0.9048, 0.6177, 0.7596], ["N", 0.163, 0.1061, 0.2313], ["Si", 0.2242, 0.4374, 0.8429], ["N", 0.5004, 0.7479, 0.3458], ["Al", 0.7659, 0.1869, 0.8303], ["N", 0.5833, 0.1906, 0.5801], ["N", 0.551, 0.5174, 0.3898], ["Al", 0.5045, 0.4867, 0.5946], ["Al", 0.2707, 0.7619, 0.5394], ["N", 0.3566, 0.1737, 0.3174], ["Al", 0.8155, 0.5351, 0.5778], ["Al", 0.6215, 0.9416, 0.854], ["N", 0.8474, 0.4094, 0.4142], ["Si", 0.9491, 0.079, 0.3611], ["N", 0.9316, 0.3408, 0.6997], ["Al", 0.2024, 0.5598, 0.4432], ["Si", 0.7554, 0.2587, 0.5926], ["N", 0.0466, 0.2058, 0.6483], ["N", 0.2028, 0.3206, 0.519], ["N", 0.8309, 0.621, 0.3627], ["N", 0.2348, 0.6898, 0.3896], ["N", 0.1863, 0.4673, 0.7804], ["N", 0.554, 0.5002, 0.6636], ["N", 0.3965, 0.6276, 0.4383], ["N", 0.6327, 0.8875, 0.253], ["N", 0.1301, 0.0401, 0.7799], ["Al", 0.1679, 0.6365, 0.3133], ["N", 0.5044, 0.9126, 0.4125], ["Al", 0.1162, 0.239, 0.456], ["N", 0.9001, 0.7562, 0.7516], ["Al", 0.1835, 0.3363, 0.3695], ["N", 0.5033, 0.5097, 0.4845], ["N", 0.9719, 0.6046, 0.5451], ["N", 0.5209, 0.2487, 0.681], ["N", 0.3033, 0.7381, 0.6079], ["Si", 0.7054, 0.2973, 0.2672], ["N", 0.5479, 0.8054, 0.6455], ["N", 0.9965, 0.242, 0.3413], ["N", 0.1084, 0.386, 0.4234], ["N", 0.4904, 0.2813, 0.876], ["Al", 0.6849, 0.2704, 0.4366], ["N", 0.7988, 0.5949, 0.4722], ["Si", 0.0318, 0.49, 0.5463], ["Si", 0.0535, 0.479, 0.8127], ["N", 0.9641, 0.0789, 0.4255], ["N", 0.6908, 0.1754, 0.7484], ["N", 0.6142, 0.097, 0.8687], ["N", 0.281, 0.5117, 0.6709], ["Al", 0.5755, 0.4613, 0.2526], ["Al", 0.4725, 0.5693, 0.3387], ["N", 0.8229, 0.042, 0.7029], ["Al", 0.5513, 0.963, 0.4855], ["Al", 0.8544, 0.9251, 0.4628], ["N", 0.4357, 0.1162, 0.7791], ["N", 0.6799, 0.3924, 0.2232], ["N", 0.1858, 0.5739, 0.5123], ["N", 0.6277, 0.378, 0.3136], ["Al", 0.2063, 0.9861, 0.5668], ["Si", 0.4532, 0.7477, 0.5867], ["Si", 0.515, 0.2052, 0.3282], ["N", 0.2977, 0.9613, 0.8567], ["Si", 0.48, 0.6832, 0.8699], ["N", 0.8885, 0.3547, 0.8058], ["Si", 0.154, 0.7876, 0.3894], ["Si", 0.966, 0.4638, 0.657], ["N", 0.6516, 0.4992, 0.5626], ["Si", 0.6461, 0.4925, 0.4989], ["N", 0.9315, 0.8539, 0.5091], ["Si", 0.4723, 0.8668, 0.6912], ["Al", 0.2326, 0.1054, 0.3687], ["Al", 0.3061, 0.2374, 0.2638], ["Al", 0.7416, 0.8146, 0.2871], ["Al", 0.3892, 0.3554, 0.8686], ["Al", 0.4809, 0.1275, 0.849], ["Si", 0.4414, 0.0252, 0.4143], ["Si", 0.8707, 0.5708, 0.419], ["N", 0.5736, 0.8853, 0.7416], ["N", 0.1144, 0.4736, 0.8698], ["N", 0.8598, 0.9279, 0.6127], ["Si", 0.825, 0.3366, 0.7471], ["Al", 0.2626, 0.989, 0.7897], ["Si", 0.4467, 0.7425, 0.7692], ["N", 0.4409, 0.0382, 0.4785], ["Al", 0.3414, 0.5124, 0.5157], ["N", 0.5843, 0.1356, 0.2882], ["Si", 0.2389, 0.2204, 0.5552], ["Al", 0.6712, 0.43, 0.6785], ["N", 0.5772, 0.3301, 0.4731], ["Al", 0.0478, 0.9855, 0.2741], ["N", 0.2875, 0.3132, 0.7303], ["Si", 0.671, 0.5313, 0.344], ["N", 0.6288, 0.6166, 0.2967], ["Al", 0.3981, 0.32, 0.6756], ["N", 0.0245, 0.4722, 0.3193], ["Al", 0.1862, 0.3642, 0.6252], ["Al", 0.7324, 0.9599, 0.6413], ["N", 0.0683, 0.0433, 0.338], ["N", 0.1807, 0.8684, 0.7352], ["N", 0.4321, 0.5914, 0.5755], ["N", 0.8652, 0.0446, 0.5194], ["Si", 0.1651, 0.7096, 0.7333], ["N", 0.2614, 0.963, 0.4057], ["N", 0.1699, 0.8489, 0.5211], ["N", 0.6233, 0.8043, 0.8934], ["N", 0.882, 0.3204, 0.5419], ["N", 0.706, 0.1337, 0.472], ["Si", 0.2072, 0.2081, 0.7796], ["Si", 0.8332, 0.1695, 0.5103], ["Si", 0.9821, 0.7298, 0.4983], ["N", 0.0505, 0.6178, 0.7809], ["N", 0.8295, 0.2487, 0.2636], ["N", 0.7798, 0.9792, 0.3351], ["N", 0.3295, 0.7495, 0.7263], ["N", 0.2269, 0.2829, 0.8356], ["Si", 0.5546, 0.6353, 0.4395], ["Si", 0.2841, 0.471, 0.2632], ["Al", 0.9465, 0.7334, 0.3156], ["N", 0.2997, 0.6369, 0.2649], ["N", 0.6836, 0.8007, 0.4355], ["N", 0.0883, 0.6217, 0.6782], ["N", 0.3014, 0.4465, 0.3254], ["Si", 0.291, 0.4713, 0.7348], ["N", 0.3152, 0.0271, 0.6196], ["N", 0.7723, 0.0343, 0.8124], ["N", 0.7887, 0.4674, 0.7338], ["Al", 0.501, 0.6263, 0.6799], ["Si", 0.0378, 0.9042, 0.7389], ["Si", 0.9924, 0.3322, 0.2868], ["Si", 0.4818, 0.1194, 0.6324], ["N", 0.5418, 0.1757, 0.3886], ["N", 0.0975, 0.0633, 0.5784], ["Si", 0.9007, 0.1919, 0.6712], ["Si", 0.5321, 0.1392, 0.7291], ["Si", 0.2106, 0.605, 0.6439], ["N", 0.4464, 0.7775, 0.8308], ["Al", 0.7091, 0.0702, 0.2868], ["Al", 0.2631, 0.9927, 0.4769], ["N", 0.4875, 0.0186, 0.6802], ["N", 0.0304, 0.7098, 0.4353], ["Si", 0.9286, 0.9619, 0.5537], ["H", 0.632, 0.8914, 0.2146], ["H", 0.1016, 0.2889, 0.2188], ["H", 0.1535, 0.1015, 0.1935], ["H", 0.7103, 0.3946, 0.1874], ["H", 0.2335, 0.9543, 0.8845], ["H", 0.5683, 0.3262, 0.9007], ["H", 0.3129, 0.8809, 0.8609], ["H", 0.6892, 0.7995, 0.9172]]}, "structure_after_r2scan": {"lattice_angstrom": [[11.424, 0.0, 0.0], [-5.712, 9.894, 0.0], [0.0, 0.0, 26.596]], "sites_fractional": [["W", 0.1376, 0.6451, 0.0543], ["Se", 0.8043, 0.3122, 0.991], ["Se", 0.8056, 0.313, 0.1167], ["W", 0.3055, 0.9793, 0.0539], ["Se", 0.9716, 0.6448, 0.991], ["Se", 0.9705, 0.6447, 0.1173], ["W", 0.1369, 0.1449, 0.0533], ["Se", 0.8062, 0.8135, 0.9924], ["Se", 0.8049, 0.8126, 0.1173], ["W", 0.3025, 0.478, 0.0548], ["Se", 0.9699, 0.1459, 0.9909], ["Se", 0.9722, 0.1465, 0.1169], ["W", 0.4707, 0.8129, 0.055], ["Se", 0.1379, 0.4792, 0.9912], ["Se", 0.137, 0.4792, 0.1177], ["W", 0.4696, 0.3111, 0.0534], ["Se", 0.1378, 0.9777, 0.9909], ["Se", 0.1377, 0.9777, 0.1159], ["W", 0.637, 0.6475, 0.0542], ["Se", 0.3038, 0.3129, 0.9906], ["Se", 0.3029, 0.3101, 0.1164], ["W", 0.8047, 0.9799, 0.0546], ["Se", 0.4677, 0.645, 0.9929], ["Se", 0.4701, 0.6455, 0.1178], ["W", 0.6376, 0.1467, 0.0545], ["Se", 0.3048, 0.8117, 0.9913], ["Se", 0.3037, 0.8127, 0.1174], ["W", 0.8046, 0.4793, 0.0539], ["Se", 0.4719, 0.145, 0.9911], ["Se", 0.4704, 0.1465, 0.1173], ["W", 0.9712, 0.8108, 0.0541], ["Se", 0.6375, 0.4805, 0.9913], ["Se", 0.6353, 0.4802, 0.1153], ["W", 0.9719, 0.3132, 0.054], ["Se", 0.6375, 0.9801, 0.9923], ["Se", 0.638, 0.9802, 0.1174], ["N", 0.0837, 0.4674, 0.6092], ["Al", 0.4691, 0.7734, 0.2787], ["N", 0.4572, 0.6052, 0.7481], ["N", 0.3302, 0.3199, 0.6083], ["N", 0.3129, 0.1412, 0.5233], ["N", 0.079, 0.9711, 0.6787], ["Si", 0.0219, 0.0463, 0.6386], ["N", 0.3915, 0.5167, 0.8719], ["Al", 0.975, 0.381, 0.3805], ["N", 0.4005, 0.4181, 0.2374], ["Al", 0.6556, 0.8925, 0.3835], ["Al", 0.4496, 0.3644, 0.4336], ["N", 0.8114, 0.4219, 0.629], ["N", 0.1207, 0.7717, 0.3265], ["N", 0.7764, 0.1433, 0.6262], ["Si", 0.7278, 0.0253, 0.7537], ["N", 0.2673, 0.2547, 0.4125], ["Si", 0.4059, 0.7475, 0.3959], ["Al", 0.4977, 0.191, 0.5193], ["N", 0.9032, 0.8241, 0.2703], ["N", 0.4692, 0.8412, 0.534], ["Al", 0.2289, 0.9544, 0.6746], ["N", 0.1229, 0.3663, 0.2439], ["Si", 0.906, 0.6166, 0.7597], ["N", 0.1651, 0.1108, 0.2314], ["Si", 0.2271, 0.4372, 0.843], ["N", 0.504, 0.7505, 0.3452], ["Al", 0.766, 0.1862, 0.8305], ["N", 0.5866, 0.1913, 0.5802], ["N", 0.5556, 0.5199, 0.3894], ["Al", 0.5082, 0.4893, 0.5946], ["Al", 0.2733, 0.7633, 0.5396], ["N", 0.3595, 0.1761, 0.3163], ["Al", 0.818, 0.5316, 0.5761], ["Al", 0.6223, 0.9414, 0.8546], ["N", 0.8508, 0.4112, 0.4142], ["Si", 0.9532, 0.0815, 0.3612], ["N", 0.9333, 0.3415, 0.7], ["Al", 0.2074, 0.5624, 0.4431], ["Si", 0.7581, 0.2584, 0.5933], ["N", 0.0501, 0.2068, 0.6495], ["N", 0.2074, 0.3234, 0.5181], ["N", 0.8343, 0.6235, 0.3627], ["N", 0.2394, 0.6936, 0.3904], ["N", 0.1885, 0.4665, 0.7804], ["N", 0.5572, 0.5021, 0.6637], ["N", 0.4013, 0.6304, 0.4377], ["N", 0.6383, 0.8902, 0.2524], ["N", 0.1316, 0.0407, 0.7798], ["Al", 0.1709, 0.6396, 0.3121], ["N", 0.5087, 0.9153, 0.4123], ["Al", 0.1211, 0.2425, 0.4553], ["N", 0.9049, 0.7566, 0.7515], ["Al", 0.1883, 0.3406, 0.3688], ["N", 0.5075, 0.5124, 0.4841], ["N", 0.9776, 0.6068, 0.5455], ["N", 0.5244, 0.2503, 0.6811], ["N", 0.3073, 0.7393, 0.608], ["Si", 0.7088, 0.3003, 0.2669], ["N", 0.5513, 0.8075, 0.6461], ["N", 0.0013, 0.2447, 0.341], ["N", 0.1126, 0.3895, 0.4228], ["N", 0.4936, 0.2835, 0.8768], ["Al", 0.6879, 0.2719, 0.436], ["N", 0.8038, 0.5958, 0.4731], ["Si", 0.0368, 0.492, 0.5465], ["Si", 0.0548, 0.4776, 0.8127], ["N", 0.9662, 0.0833, 0.4259], ["N", 0.6911, 0.174, 0.749], ["N", 0.615, 0.0969, 0.8691], ["N", 0.286, 0.5144, 0.6712], ["Al", 0.5799, 0.4658, 0.2513], ["Al", 0.4775, 0.5723, 0.3383], ["N", 0.8269, 0.043, 0.7039], ["Al", 0.5547, 0.9654, 0.4852], ["Al", 0.8571, 0.9282, 0.463], ["N", 0.4359, 0.1192, 0.7799], ["N", 0.6857, 0.3979, 0.2229], ["N", 0.191, 0.576, 0.5124], ["N", 0.6327, 0.3796, 0.3134], ["Al", 0.2086, 0.9886, 0.5665], ["Si", 0.4578, 0.7505, 0.5866], ["Si", 0.5174, 0.2067, 0.3275], ["N", 0.2976, 0.9648, 0.8582], ["Si", 0.4825, 0.6829, 0.8705], ["N", 0.8902, 0.3529, 0.8058], ["Si", 0.1581, 0.7904, 0.3895], ["Si", 0.9694, 0.4652, 0.6573], ["N", 0.6543, 0.4994, 0.5625], ["Si", 0.6489, 0.4939, 0.4987], ["N", 0.9349, 0.8564, 0.5093], ["Si", 0.4739, 0.8676, 0.6918], ["Al", 0.2366, 0.1079, 0.3682], ["Al", 0.3097, 0.2423, 0.2628], ["Al", 0.7463, 0.8178, 0.2864], ["Al", 0.3923, 0.3567, 0.8698], ["Al", 0.4826, 0.1291, 0.8502], ["Si", 0.4448, 0.0274, 0.4141], ["Si", 0.8746, 0.5728, 0.4189], ["N", 0.5757, 0.8866, 0.7419], ["N", 0.1165, 0.4728, 0.8698], ["N", 0.8644, 0.9297, 0.6133], ["Si", 0.8259, 0.336, 0.7474], ["Al", 0.264, 0.9902, 0.7909], ["Si", 0.4504, 0.7432, 0.7696], ["N", 0.4451, 0.0413, 0.4783], ["Al", 0.3457, 0.5152, 0.5155], ["N", 0.5876, 0.1379, 0.2877], ["Si", 0.2428, 0.2239, 0.5549], ["Al", 0.6746, 0.4311, 0.6783], ["N", 0.5805, 0.3321, 0.4725], ["Al", 0.0523, 0.9875, 0.274], ["N", 0.2916, 0.3144, 0.7299], ["Si", 0.6749, 0.5328, 0.3433], ["N", 0.633, 0.6188, 0.2963], ["Al", 0.4016, 0.3219, 0.6752], ["N", 0.0288, 0.4753, 0.3194], ["Al", 0.1892, 0.3653, 0.6265], ["Al", 0.7367, 0.9598, 0.6425], ["N", 0.0701, 0.0417, 0.3387], ["N", 0.1841, 0.8687, 0.7364], ["N", 0.439, 0.5958, 0.5749], ["N", 0.866, 0.0448, 0.52], ["Si", 0.1673, 0.7092, 0.7342], ["N", 0.2654, 0.9658, 0.4056], ["N", 0.1727, 0.851, 0.5209], ["N", 0.6238, 0.8047, 0.8946], ["N", 0.8851, 0.3213, 0.5425], ["N", 0.7094, 0.1358, 0.4718], ["Si", 0.2121, 0.209, 0.7793], ["Si", 0.837, 0.1714, 0.5098], ["Si", 0.9859, 0.732, 0.4983], ["N", 0.0509, 0.6157, 0.7812], ["N", 0.8333, 0.2523, 0.2637], ["N", 0.7845, 0.9819, 0.3345], ["N", 0.3319, 0.7492, 0.7269], ["N", 0.2326, 0.2844, 0.8352], ["Si", 0.5593, 0.6379, 0.4391], ["Si", 0.2883, 0.4745, 0.2622], ["Al", 0.9505, 0.7371, 0.3159], ["N", 0.3042, 0.6408, 0.2645], ["N", 0.6882, 0.8033, 0.435], ["N", 0.0918, 0.6229, 0.6786], ["N", 0.3072, 0.4486, 0.3245], ["Si", 0.295, 0.4721, 0.7353], ["N", 0.3183, 0.03, 0.6188], ["N", 0.7738, 0.0342, 0.8134], ["N", 0.7894, 0.4667, 0.7341], ["Al", 0.5041, 0.628, 0.6804], ["Si", 0.043, 0.9048, 0.7384], ["Si", 0.996, 0.3353, 0.2866], ["Si", 0.4839, 0.1206, 0.6325], ["N", 0.5447, 0.1774, 0.3881], ["N", 0.1005, 0.067, 0.5784], ["Si", 0.9038, 0.1927, 0.672], ["Si", 0.5327, 0.1404, 0.7301], ["Si", 0.2144, 0.6068, 0.6444], ["N", 0.4488, 0.7767, 0.8313], ["Al", 0.7128, 0.073, 0.2858], ["Al", 0.2675, 0.9954, 0.477], ["N", 0.4814, 0.0167, 0.6817], ["N", 0.0334, 0.7128, 0.4351], ["Si", 0.9316, 0.9636, 0.554], ["H", 0.6358, 0.8925, 0.214], ["H", 0.1038, 0.2939, 0.218], ["H", 0.1493, 0.112, 0.1942], ["H", 0.7169, 0.4015, 0.1872], ["H", 0.2339, 0.9628, 0.8853], ["H", 0.5731, 0.3286, 0.9008], ["H", 0.3093, 0.8831, 0.8646], ["H", 0.6913, 0.8016, 0.9181]]}, "definitions": "The barrier for holes is the channel's valence edge less the insulator's, and that for electrons is the insulator's conduction edge less the channel's. By our own rule, the glass's valence edge passes over one filled level for every 20 anions, which in oxides usually puts it 0.2 to 0.7 eV under the highest, and with nitrogen can put it further. Its conduction edge passes over up to as many empty levels that are spread over fewer than ten atoms.", "run_times": ["r²SCAN and HSE06 on the channel in our DFT code, 2 runs (3 to 12 atoms): 24 to 45 s each on 16 vCPUs (AMD EPYC, Intel Xeon).", "melt, quench and vibrations of the glass with PET-MAD, 6 runs (130 atoms): 1,259 to 3,785 s each on 4 vCPUs (AMD EPYC, Intel Xeon).", "r²SCAN relaxation of the glass in our DFT code, 5 runs (130 atoms): 117 to 394 s each on 16 vCPUs (AMD EPYC, Intel Xeon).", "levels of the glass in our DFT code, once with HSE06 and twice with dielectric-dependent PBE0, 5 runs (130 atoms): 137 to 277 s each on 16 vCPUs (AMD EPYC, Intel Xeon).", "r²SCAN relaxation of the glass in our DFT code, with no result: 255 s on 16 vCPUs (Intel Xeon).", "melt and quench of the film with PET-MAD, 16 runs (171 atoms): 2,177 to 3,302 s each on 4 vCPUs (AMD EPYC).", "relaxation of the sheet on the film with PET-MAD and D3, 16 runs (207 atoms): 359 to 943 s each on 4 vCPUs (AMD EPYC).", "r²SCAN+rVV10 relaxation of the stack in our DFT code, 16 runs (207 atoms): 64 to 144 s each on 16 vCPUs (AMD EPYC, Intel Xeon)."]}